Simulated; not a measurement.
{"formula": "TaRuAs", "space_group": "F-43m", "property": "surface energy and band edges", "of": {"face": "(1 0 0)", "termination": "half a plane of Ru, with TaAs at 1.48 Å beneath it as cut"}, "method": {"name": "r²SCAN on a slab, with HSE06 for the band edges that are marked so", "program": "dft", "known_error": "In our tests on ten faces, ionisation energies were on average 0.4 eV off in HSE06 and 0.8 in r²SCAN, and up to 1.1 and 1.7 too low (MgO), and seven faces' affinities 0.3 and 0.4 eV off on average, and up to 0.9 and 1.2; the surface energy is untested."}, "notes": ["The band edges given are the crystal's own.", "The surface stress is rough: in our test on one face of a metal, it went from 0.8 to 1.9 N/m with the mesh and the thickness.", "The cut leaves half of one plane on each side, and a face that ends in a whole plane can have very different values.", "The cut breaks 11.4 Ru–As (2.57 Å), 11.4 Ta–As (2.97 Å) and 11.4 Ta–Ru (2.57 Å) bonds per nm², for the two new faces together.", "The slab is bare and stoichiometric. A learned potential (PET-OMat) chose its cut and starting positions, from which r²SCAN relaxed it, with its middle held. A reconstruction may have been missed.", "The values leave out spin–orbit coupling."], "caution": "Some of these results are doubtful; see the notes after them.", "values": {"surface_energy_J_per_m2": 2.49, "ionisation_energy_eV": 4.33, "electron_affinity_eV": 3.45, "ionisation_energy_hse06_eV": 4.48, "electron_affinity_hse06_eV": 3.15, "work_function_eV": 3.71, "gap_at_face_eV": 0.0, "tensile_surface_stress_averaged_over_directions_N_per_m": 3.2, "outer_atoms_move_out_from_slab_middle_A": {"Ru": -0.29}}, "structure": {"cell": {"a": 5.934}, "sites": [["Ta", "4a", 0, 0, 0], ["Ru", "4c", 0.25, 0.25, 0.25], ["As", "4b", 0.5, 0.5, 0.5]], "relaxed_in": "r²SCAN", "starting_structure": "a calculated one from the Alexandria database", "slab": {"atoms": 42, "thickness_A": 20.8, "surface_cell": {"a": 5.93, "b": 5.93, "gamma": 90.0}}}, "ground_state": {"method": "r²SCAN", "program": "dft", "energy_above_hull_meV_per_atom": 0, "magnetic_order": "none"}, "notes_on_the_results": {"notes": ["The face has states of its own at the Fermi level. Moments or a larger reconstruction could open a gap and lower the energy.", "The band edges in HSE06 rest on its gap for the crystal, of 1.33 eV. In our tests on eight semiconductors of Ru or Ir, HSE06's gaps were 0.3 eV wider than measured on average, and r²SCAN's were the nearer in six.", "HSE06 was run on a mesh that is coarse for a slab with no gap, so its band edges are less sure.", "Another cut of this face, which the learned potential puts about as low or lower, wasn't calculated to the end or failed a check.", "The remaining notes are on the crystal's structure and ground state.", "At its size, the gap in r²SCAN is typically 20 to 40% too narrow, by our tests, and can be under half the real one."]}, "run_times": {"this_property": ["The learned potential PET-OMat, first guess at the structure, which DFT may not use (3 atoms): 11 s on 4 vCPUs (AMD EPYC).", "The learned potential PET-OMat, screening and relaxations of candidate slabs, 3 runs (at most 128 atoms): from 33 s (1 face) to 2.8 min (7 faces) on 16 vCPUs (AMD EPYC), summing to 4.0 min.", "r²SCAN single point, 11 runs: from 10 s (3 atoms, 490 k-points) to 99 s (6 atoms, 2,002 k-points) on 4 vCPUs (AMD EPYC), summing to 7.3 min.", "r²SCAN single point, 8 runs (cell with vacuum): from 19 s (21 atoms, 169 k-points) to 1.7 min (42 atoms, 100 k-points) on 16 vCPUs (AMD EPYC), summing to 6.8 min.", "r²SCAN relaxation in a fixed cell (15 atoms, 36 k-points, cell with vacuum, 5 steps): 24 s on 4 vCPUs (AMD EPYC).", "r²SCAN relaxation in a fixed cell, 8 runs (cell with vacuum): from 9 s (15 atoms, 81 k-points, 5 steps) to 44 s (30 atoms, 63 k-points, 4 steps) on 16 vCPUs (AMD EPYC), summing to 3.9 min.", "HSE06 single point with band energies (3 atoms, 7×7×7 k-mesh, bands at 4 k-points): 11 s on 16 vCPUs (AMD EPYC).", "r²SCAN single point with band energies (3 atoms, 7×7×7 k-mesh, bands at 1 k-point): 4 s on 4 vCPUs (AMD EPYC).", "HSE06 single point, 3 runs (cell with vacuum): from 35 s (15 atoms, 25 k-points) to 2.5 min (30 atoms, 16 k-points) on 16 vCPUs (AMD EPYC), summing to 4.6 min.", "Together these used 5.7 vCPU-hours.", "These runs were for 4 cuts of its faces together."]}}